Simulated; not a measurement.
{"formula": "PdGaGe", "space_group": "F-43m", "property": "relaxed structure and formation energy", "method": {"name": "r²SCAN", "program": "dft", "known_error": "On alloys and other crystals with few anions or none in our tests, it missed measured formation enthalpies by 0.05 eV per atom and volumes by 1.5% on average. Its competing phases and elements may have used any of our builds. Put on one zero, their energies agreed within 0.13 meV per atom in nine of ten, but about one magnetic run in fifty ended in another state."}, "notes": ["A learned potential took the relaxation's first steps, and DFT finished it. No distortion of lower symmetry was looked for, except any that an order of spins or orbitals brings, so the crystal may be unstable against one.", "The hull is built from a list of measured and predicted phases of these elements, in the same method. Most of those were relaxed by a learned potential and then loosely by DFT, which in a few left the potential's cell as it was.", "In our tests the cohesive energies of 22 transition metals missed by 0.4 eV per atom on average, and a compound carries its elements' errors in proportion.", "The states at the Fermi level are averaged over about 0.1 eV.", "The formation energy is relative to fcc Pd (ferromagnetic in r²SCAN, unlike the real metal; the moments lower that metal by about 10 meV per Pd atom), α-Ga and diamond Ge.", "Our list of phases has no other structure of this formula, so none was compared."], "values": {"formation_energy_eV_per_atom": -0.316, "energy_above_hull_meV_per_atom": 121, "cohesive_energy_eV_per_atom": 3.92, "band_gap_eV": 0.0, "states_at_fermi_level_per_eV_per_atom": 0.3, "unenhanced_sommerfeld_coefficient_mJ_per_K2_per_mol_of_atoms": 0.71, "density_g_per_cm3": 7.83, "volume_Å3_per_atom": 17.58, "magnetic_order": "none", "dimensions_of_bonding": 3, "is_polar": false, "nearest_neighbours_Å": {"Pd–Ga": 2.58, "Pd–Ge": 2.58}, "neighbours": {"Pd": "4 Ga at 2.58 Å and 4 Ge at 2.58 Å", "Ga": "4 Pd at 2.58 Å and 6 Ge at 2.98 Å", "Ge": "4 Pd at 2.58 Å and 6 Ga at 2.98 Å"}, "lowest_mixture_of_other_formulas": [{"formula": "PdGa", "space_group": "P2_13", "share_of_atoms": 0.667, "formation_energy_eV_per_atom": -0.656, "structure_is_from": "the Materials Project"}, {"formula": "Ge", "share_of_atoms": 0.333}], "energy_above_that_mixture_meV_per_atom": 121}, "structure": {"cell": {"a": 5.953}, "sites": [["Pd", "4a", 0, 0, 0], ["Ga", "4c", 0.25, 0.25, 0.25], ["Ge", "4d", 0.75, 0.75, 0.75]], "relaxed_in": "r²SCAN", "before_relaxation": {"source": "a calculated one from the Open Quantum Materials Database", "space_group": "F-43m", "cell": {"a": 6.015}, "sites": [["Pd", "4a", 0, 0, 0], ["Ga", "4c", 0.25, 0.25, 0.25], ["Ge", "4d", 0.75, 0.75, 0.75]]}}, "notes_on_the_results": {"notes": ["No lower state came from starting with parallel spins."]}, "run_times": {"relaxation_and_ground_state": ["The learned potential PET-MAD, first guess at the structure, which DFT may not use (3 atoms): 8 s on 4 vCPUs (AMD EPYC).", "r²SCAN single point, 4 runs (3 atoms): from 5 s (9×9×9 k-mesh, light settings) to 12 s (9×9×9 k-mesh, spin-polarised, light settings) on 4 vCPUs (Intel Xeon), summing to 30 s.", "r²SCAN relaxation, 2 runs (3 atoms): 8 s (9×9×9 k-mesh, 5 steps) and 17 s (16×16×16 k-mesh, 4 steps) on 4 vCPUs (Intel Xeon).", "r²SCAN single point with band energies (3 atoms, 1,024 k-points, bands at 145 k-points): 10 s on 4 vCPUs (Intel Xeon).", "Together these used 4.9 vCPU-minutes."]}}